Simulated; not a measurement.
{"formula": "C4H10Cl2NOP", "space_group": "P2_1/c", "property": "refractive index and optical absorption", "method": {"name": "r²SCAN+rVV10 by independent particles, moved to HSE06's gap, without excitons, local fields, phonons or spin–orbit coupling", "program": "dft", "known_error": "In our tests on three crystals of molecules or rare-gas atoms the refractive index was 6 to 9% too high, partly because their relaxed cells are denser than the measured ones."}, "notes": ["The onsets rest on HSE06's gap, which is too narrow in such crystals, and leave out excitons, which lower a real edge and so take back much of that error, or reverse it. In our two tests, that gap lay 0.3 and 0.4 eV above the measured edge of absorption.", "Coordinates of k are in the reciprocal axes of the conventional cell.", "The remaining notes are on the crystal's structure and ground state.", "In a crystal of molecules, the gap in r²SCAN+rVV10 was typically 35 to 45% narrower than by G₀W₀ in our tests."], "values": {"refractive_index_at_long_wavelengths": 1.61, "electronic_permittivity": 2.6, "refractive_index_at_589_nm": 1.63, "refractive_index_at_589_nm_by_polarisation": {"along b": 1.6, "at 49° from c": 1.64, "at 26° from a": 1.64}, "birefringence_at_long_wavelengths": 0.04, "birefringence_at_589_nm": 0.043, "abbe_number": 57, "onset_of_direct_absorption_at_1_per_μm_eV": 6.04, "onset_above_band_gap_eV": 0.12, "onset_of_direct_absorption_at_10_per_μm_eV": 6.24, "direct_absorption_at_589_nm_per_μm": 0, "efficiency_of_an_ideal_solar_cell_0.5_μm_thick_by_direct_absorption_percent": 0.0}, "structure": {"cell": {"a": 8.177, "b": 10.106, "c": 10.807, "beta": 113.36}, "sites": [["C", "4e", 0.1143, 0.099, 0.1289], ["C", "4e", 0.1263, 0.1923, 0.7568], ["C", "4e", 0.2173, 0.1755, 0.2583], ["C", "4e", 0.2329, 0.0938, 0.3813], ["H", "4e", 0.0212, 0.5801, 0.3796], ["H", "4e", -0.0082, 0.2094, 0.7513], ["H", "4e", 0.1068, 0.1557, 0.0407], ["H", "4e", 0.1169, 0.1332, 0.6695], ["H", "4e", 0.1001, 0.0701, 0.376], ["H", "4e", 0.1777, 0.004, 0.1286], ["H", "4e", 0.2007, 0.1356, 0.848], ["H", "4e", 0.303, 0.0011, 0.3847], ["H", "4e", 0.305, 0.1481, 0.4745], ["H", "4e", 0.4221, 0.1905, 0.7583], ["P", "4e", 0.4528, 0.6116, 0.2415], ["O", "4e", 0.4856, 0.0301, 0.7318], ["N", "4e", 0.3991, 0.2108, 0.2665], ["Cl", "4e", 0.2169, 0.6725, 0.098], ["Cl", "4e", 0.4082, 0.6538, 0.4096]], "relaxed_in": "r²SCAN+rVV10", "starting_structure": "a measured one from the Crystallography Open Database"}, "ground_state": {"method": "r²SCAN+rVV10", "program": "dft", "energy_above_hull_meV_per_atom": 101, "magnetic_order": "none"}, "notes_on_the_results": {"notes": ["Every transition is moved up by 1.10 eV, which makes the least direct gap 5.94 eV, as in HSE06. That is also its band gap, to within 0.02 eV.", "The transition across r²SCAN+rVV10's least direct gap, at the zone-boundary point k = (0.5, 0, 0), is forbidden or nearly so: its Kane energy 2|p|²/m is under 0.01 eV. The first transition at that point whose mean Kane energy is 1 eV or more lies 2.07 eV higher.", "Some polarisation reaches 1 per μm at 6.02 eV, and each has done so by 7.01 eV. But they don't all reach it at once until 7.18 eV.", "Up to 13 eV, the mean ε₂, smoothed by 0.1 eV, has 5 peaks, of which the lowest in energy and the most prominent are 0.32 at 6.2 eV, 2.0 at 8.1 eV, 3.5 at 10.7 eV and 4.6 at 11.7 eV.", "The remaining notes are on the crystal's structure and ground state.", "Its volume ends 6% smaller than in the measured structure from which it began. The calculation leaves out thermal and zero-point expansion."]}, "run_times": {"this_property": ["HSE06 single point with band energies (76 atoms, 6 k-points, bands at 7 k-points): 31 s on 32 vCPUs (Intel Xeon).", "r²SCAN+rVV10 single point with independent-particle optics (76 atoms, 24 k-points, 304 bands, k·p interpolation between the k-points): 51 s on 16 vCPUs (AMD EPYC).", "r²SCAN+rVV10 single point with independent-particle optics (76 atoms, 24 k-points, 1 k-point for the optics, 127 empty bands): 45 s on 16 vCPUs (AMD EPYC).", "Together these used 42 vCPU-minutes."]}}